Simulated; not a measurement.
{"formula": "Cr5Rh", "space_group": "Cmmm", "property": "Bader charges", "method": {"name": "r²SCAN, with Bader's analysis of the density", "program": "our DFT code", "known_error": "In our tests on over 100 crystals, our DFT code's and VASP's mean charges of an element differed by 0.01 e in the median, and by about 0.3 e at most, in perchlorates, where our DFT code's match a calculation with all the electrons."}, "notes": ["Sites are numbered by element in the order of the structure's list, and are given only where an element's atoms differ by 0.05 e or more.", "A Bader charge is not an oxidation state: in a salt it's usually smaller, and in an alloy it also counts how the atoms share the space.", "Our own script averages the atoms' charges, and gives any maximum of the density on a bond between two like atoms of a non-metal or metalloid to those atoms.", "Electrons between the atoms, as in an electride, count as an atom's unless the density has a maximum there.", "The remaining notes are on the crystal's structure and ground state.", "r²SCAN puts the magnetic metals Cr, Fe and Co too low in energy beside many of their compounds, so one that has been made can seem unstable, most of all where that element is among its competing phases.", "r²SCAN can give a metal moments that are too large, or that the real one lacks, and can choose the wrong order.", "r²SCAN's large moments on Cr made several metals' volumes over 5% too large in our tests."], "values": {"mean_charges_e": {"Cr": 0.25, "Rh": -1.24}, "charges_of_unlike_sites_e": {"Cr1": 0.51, "Cr2": 0.27, "Cr3": 0.09}, "mean_basin_volumes_Å3": {"Cr": 12.4, "Rh": 18.3}}, "structure": {"cell": {"a": 4.223, "b": 12.635, "c": 3.006}, "sites": [["Cr", "2a", 0, 0, 0], ["Cr", "4i", 0, 0.3301, 0], ["Cr", "4j", 0, 0.1651, 0.5], ["Rh", "2c", 0.5, 0, 0.5]], "relaxed_in": "r²SCAN", "starting_structure": "a calculated one from the Alexandria database"}, "ground_state": {"method": "r²SCAN", "program": "our DFT code", "energy_above_hull_meV_per_atom": 54, "magnetic_order": "ferrimagnetic"}, "run_times": {"this_property": ["Our DFT code, r²SCAN single point with Bader charges (6 atoms, 1,080 k-points, spin-polarised): 2.2 min on 4 vCPUs (Intel Xeon)."]}}